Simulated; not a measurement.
{"formula": "W3MoSe4S4", "space_group": "P-6m2", "property": "electric field gradients and quadrupole couplings", "method": {"name": "r²SCAN+rVV10", "program": "dft", "known_error": "In our tests on 74 crystals, 83 quadrupole couplings of various elements lay typically 10% from the measured ones, and within 25% four times in five, though small ones can be far off."}, "notes": ["The gradients are for atoms at rest. Vzz is the tensor's principal value of largest size. A coupling is the size of eQVzz/h, for the isotope's tabulated quadrupole moment Q (Stone, IAEA, INDC(NDS)-0833, 2021). A site's number counts its element's sites in the structure's order.", "Spin–orbit coupling is left out, which can move the gradients at and beside W. In our tests it moved some heavy elements' by next to nothing, and Bi's in Bi₂Se₃ by over half.", "We haven't compared a gradient at W1 and W2 with measurement, so the known error doesn't cover it.", "The remaining notes are on the crystal's structure and ground state.", "With spin–orbit coupling a gap in r²SCAN+rVV10 is usually too narrow, so it needn't be nearer the real one than the gap without."], "caution": "The crystal's structure or ground state is in some doubt; see the notes after the results.", "structure": {"cell": {"a": 3.232, "c": 25.639}, "sites": [["W", "1a", 0, 0, 0], ["W", "2h", "1/3", "2/3", 0.2501], ["Mo", "1b", 0, 0, 0.5], ["Se", "2h", "1/3", "2/3", 0.0659], ["Se", "2h", "1/3", "2/3", 0.4344], ["S", "2g", 0, 0, 0.19], ["S", "2g", 0, 0, 0.3103]], "relaxed_in": "r²SCAN+rVV10", "starting_structure": "a calculated one from the Alexandria database"}, "values": {"sites": {"W1": {"Vzz_1e21_V_per_m2": -14.9, "asymmetry": 0.0}, "W2": {"Vzz_1e21_V_per_m2": -18.9, "asymmetry": 0.0}, "Mo": {"Vzz_1e21_V_per_m2": -5.92, "asymmetry": 0.0, "isotope": "95Mo", "quadrupole_coupling_size_MHz": 3.15, "highest_NQR_line_MHz": 0.945}, "Se1": {"Vzz_1e21_V_per_m2": -7.35, "asymmetry": 0.0}, "Se2": {"Vzz_1e21_V_per_m2": -10.0, "asymmetry": 0.0}, "S1": {"Vzz_1e21_V_per_m2": -5.24, "asymmetry": 0.0, "Vzz_axis": "along c", "isotope": "33S", "quadrupole_coupling_size_MHz": 8.8, "highest_NQR_line_MHz": 4.4}, "S2": {"Vzz_1e21_V_per_m2": -5.23, "asymmetry": 0.0, "Vzz_axis": "along c", "isotope": "33S", "quadrupole_coupling_size_MHz": 8.77, "highest_NQR_line_MHz": 4.39}}}, "ground_state": {"method": "r²SCAN+rVV10", "program": "dft", "energy_above_hull_meV_per_atom": 14, "magnetic_order": "none"}, "notes_on_the_results": {"notes": ["By Löwdin's projections, S1's p orbital along the axis of Vzz holds 1.56 electrons, and the two across it 1.40 each on average; S2's p orbital along the axis of Vzz holds 1.56 electrons, and the two across it 1.40 each on average. These counts move charge from anions to cations, so they compare only between sites with like neighbours, and to about 0.03 electron. In our tests an imbalance of under 0.2 electron followed the gradient poorly.", "The remaining notes are on the crystal's structure and ground state.", "The crystal's relaxation began in space group P3m1 with 12 atoms in the primitive cell, and ended within 0.03 Å of the higher symmetry of space group P-6m2.", "At its size, the gap in r²SCAN+rVV10 is typically 20 to 40% too narrow, by our tests, and can be under half the real one."]}, "run_times": {"this_property": ["r²SCAN+rVV10 single point with electric field gradients (12 atoms, 225 k-points): 38 s on 4 vCPUs (AMD EPYC).", "r²SCAN+rVV10 single point (12 atoms, 225 k-points): 43 s on 4 vCPUs (AMD EPYC).", "Together these used 5.4 vCPU-minutes."]}}